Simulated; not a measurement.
{"material": "LaRh₃ on AlN(000-1)", "family": "contacts to nitride semiconductors", "design": {"semiconductor": "AlN", "face": "(000-1)", "contact": "LaRh3"}, "name": "LaRh₃ on AlN(000-1)", "semiconductor": "AlN", "semiconductor_face": "(000-1)", "contact": "LaRh3", "contact_structure": "relaxed from COD 1539391", "contact_space_group": "R-3m", "spin": "none, so any magnetic order is left out", "terminating_element": null, "segregated_element": null, "method": "Periodic cells of alternating semiconductor and contact, each with two interfaces and its own orientation of the contact, which takes the strain. The learned potential PET-MAD chose each cell's endings and arrangement. Our DFT code then relaxed all but the semiconductor's middle in r²SCAN (PAW, 480 eV). A barrier joins r²SCAN's Fermi level to the bulk's HSE06 band edges through the electrostatic potential in that middle, with spin–orbit coupling in the valence edge. It is the named face's, and the interface energy is the mean of that face's and the opposite one's. The interface energy is against the bulk semiconductor and the strained contact, whose strain energy is the learned potential's, at the chemical potentials given, which are in the middle of any range that is left free, and against the pure element for any added atoms. That with no reservoir has each cell at the potentials that favour it least, of those that the two crystals allow. A relaxation has settled once its forces are under 0.12 eV/Å and the next step promises under 0.03 eV, or once they are under 0.35 eV/Å and two steps have gained under 0.03 eV.", "check_against_measurements": {"summary": "This method failed its comparison with measurements on such contacts. Against published electron barriers of 13 contacts on GaN and AlN, it was 1.16 eV off (root mean square), though studies of n-type and p-type layers differ by more than that among themselves. Within one study, the difference between two contacts was 1.00 eV off, which is worse than the 0.42 eV of predicting none. AlGaN₂, BN, most compounds and interface energies are unchecked. That comparison came before the search was made to favour stoichiometric faces, and a rerun of most of its cases was still worse than predicting none. The calculated gaps of GaN and AlN are 3.15 and 5.61 eV, against a measured 3.43 (Liu et al., MRS Proceedings) and 6.02 (Physical Review B 82, 075208, 2010). So these values are this method's, and aren't known to be a real contact's.", "properties": {}}, "notes": ["on this polar face the barrier is rough, as the potential's slope in the semiconductor's middle is followed in a straight line to the face", "every interface is clean and at 0 K; the search lets the outer 3 to 4 Å of each crystal mix, which for a reactive metal can take up most or all of the contact, as that may be only 11 Å thick", "the search is short and can miss the lowest arrangement, and the barriers have no image lowering or band bending", "the k-mesh is shifted to leave out the zone's centre, so states at a band's very edge aren't sampled; a negative barrier means that the Fermi level lies in the band, and its size is rough", "VASP supplied the band edges' small steps from the k-mesh to the true extrema, and the spin–orbit shift", "in choosing the cells, any more or less N than a stoichiometric face has was priced at whichever end of the semiconductor's range of chemical potentials favours it least", "the search could add or remove outer atoms, so the element that meets the contact needn't be the one that usually ends this face"], "electron_barrier_eV": 3.18, "hole_barrier_eV": 2.43, "hse06_band_gap_eV": 5.61, "interface_energy_J_per_m2": 1.7, "interface_energy_with_no_reservoir_J_per_m2": 1.97, "values_are": "means over the cells", "cells_without_a_result": 0, "barrier_standard_error_eV": 0.38, "barrier_standard_error_is": "from these cells' scatter", "chemical_potentials_against_the_elements_eV": {"Al": -1.63, "N": -1.63, "La": -1.1, "Rh": -0.37}, "cells": [{"contact_face": "(0001)", "contact_strains_percent": [1.2, 1.2], "area_angstrom2": 25.1, "formula": "Al27La5N27Rh13", "electron_barrier_eV": 2.8, "hole_barrier_eV": 2.81, "interface_energy_J_per_m2": 1.55, "rough_electron_barrier_at_the_opposite_face_eV": 3.02, "k_mesh": [6, 6, 1], "largest_force_eV_per_angstrom": 0.052, "relaxation_settled": true, "thickest_mixed_layer_angstrom": 0.0, "contact_atoms": 18, "contact_atoms_over_3.6_angstrom_from_the_semiconductors": 12, "structure_from_the_learned_potential": {"lattice_angstrom": [[4.659, 2.69, 0.0], [-4.659, 2.69, 0.0], [2.354, -0.342, 35.778]], "species": ["La", "Rh", "La", "Rh", "Rh", "Rh", "Al", "Al", "Al", "N", "N", "N", "Al", "Al", "Al", "N", "N", "N", "Al", "Al", "Al", "N", "N", "N", "Al", "Al", "Al", "N", "N", "N", "Al", "Al", "Al", "N", "N", "N", "Al", "Al", "Al", "N", "N", "N", "Al", "Al", "Al", "N", "N", "N", "Al", "Al", "Al", "N", "N", "N", "Al", "Al", "Al", "N", "N", "N", "La", "Rh", "La", "Rh", "Rh", "Rh", "Rh", "La", "Rh", "Rh", "Rh", "Rh"], "cartesian_positions_angstrom": [[0.522, 2.449, -15.435], [3.721, 2.388, -14.609], [-2.62, 2.468, -13.814], [1.899, 2.51, -12.708], [-0.343, 1.235, -12.512], [-0.356, 3.902, -12.344], [-1.518, 2.676, -10.29], [-0.025, 0.025, -10.271], [1.558, 2.674, -10.256], [-3.086, 3.553, -9.696], [0.008, 3.594, -9.668], [-1.568, 0.91, -9.64], [-3.101, 3.578, -7.761], [-0.002, 3.591, -7.745], [-1.555, 0.901, -7.736], [1.549, 2.683, -7.185], [0.004, 0.002, -7.179], [-1.552, 2.693, -7.172], [-1.552, 2.691, -5.263], [0.003, 0.001, -5.266], [1.552, 2.687, -5.269], [1.553, 0.896, -4.685], [-1.554, 0.895, -4.69], [0.001, 3.587, -4.687], [1.553, 0.897, -2.781], [-1.553, 0.897, -2.781], [0.0, 3.586, -2.781], [-1.553, 2.69, -2.193], [0.0, 0.0, -2.193], [1.553, 2.69, -2.193], [-1.553, 2.69, -0.294], [0.0, 0.0, -0.294], [1.553, 2.69, -0.294], [1.553, 0.897, 0.294], [-1.553, 0.897, 0.294], [0.0, 3.586, 0.294], [1.553, 0.897, 2.193], [-1.553, 0.897, 2.193], [0.0, 3.586, 2.193], [-1.553, 2.69, 2.781], [0.0, 0.0, 2.781], [1.553, 2.69, 2.781], [-1.553, 2.692, 4.677], [0.002, 0.001, 4.676], [1.554, 2.687, 4.674], [1.552, 0.896, 5.288], [-1.554, 0.896, 5.271], [0.003, 3.586, 5.274], [3.098, 3.588, 7.156], [0.006, 3.584, 7.161], [1.554, 0.897, 7.186], [-1.538, 2.685, 7.765], [4.641, 2.687, 7.768], [1.557, 2.697, 7.786], [-0.056, 0.031, 9.638], [-1.515, 2.703, 9.644], [1.555, 2.656, 9.683], [-3.105, 3.555, 10.227], [0.014, 3.594, 10.33], [-1.571, 0.915, 10.37], [-3.191, 2.034, 12.115], [-0.274, 2.259, 12.353], [2.948, 2.076, 13.105], [0.545, 0.782, 14.573], [0.551, 3.435, 14.661], [-1.76, 2.091, 14.721], [-3.384, 2.168, 16.775], [2.889, 2.114, 16.759], [-0.142, 2.062, 16.812], [0.557, 0.766, 18.963], [0.56, 3.462, 18.92], [-1.766, 2.111, 18.881]]}, "structure_relaxed_in_r2scan": {"lattice_angstrom": [[4.659, 2.69, 0.0], [-4.659, 2.69, 0.0], [2.483, -0.336, 35.924]], "species": ["La", "Rh", "La", "Rh", "Rh", "Rh", "Al", "Al", "Al", "N", "N", "N", "Al", "Al", "Al", "N", "N", "N", "Al", "Al", "Al", "N", "N", "N", "Al", "Al", "Al", "N", "N", "N", "Al", "Al", "Al", "N", "N", "N", "Al", "Al", "Al", "N", "N", "N", "Al", "Al", "Al", "N", "N", "N", "Al", "Al", "Al", "N", "N", "N", "Al", "Al", "Al", "N", "N", "N", "La", "Rh", "La", "Rh", "Rh", "Rh", "Rh", "La", "Rh", "Rh", "Rh", "Rh"], "cartesian_positions_angstrom": [[0.48, 2.524, -15.408], [3.685, 2.471, -14.651], [-2.654, 2.561, -13.795], [1.865, 2.625, -12.755], [-0.394, 1.318, -12.546], [-0.404, 3.993, -12.388], [-1.505, 2.677, -10.282], [-0.032, 0.026, -10.292], [1.55, 2.678, -10.303], [-3.088, 3.559, -9.705], [0.017, 3.597, -9.651], [-1.573, 0.902, -9.637], [-3.099, 3.577, -7.784], [0.004, 3.589, -7.752], [-1.555, 0.896, -7.75], [1.552, 2.678, -7.173], [0.006, 0.003, -7.171], [-1.551, 2.692, -7.168], [-1.552, 2.691, -5.27], [0.004, -0.0, -5.271], [1.554, 2.684, -5.272], [1.554, 0.894, -4.677], [-1.552, 0.896, -4.683], [0.003, 3.585, -4.681], [1.553, 0.897, -2.781], [-1.553, 0.897, -2.781], [0.0, 3.586, -2.781], [-1.553, 2.69, -2.193], [0.0, 0.0, -2.193], [1.553, 2.69, -2.193], [-1.553, 2.69, -0.294], [0.0, 0.0, -0.294], [1.553, 2.69, -0.294], [1.553, 0.897, 0.294], [-1.553, 0.897, 0.294], [0.0, 3.586, 0.294], [1.553, 0.897, 2.193], [-1.553, 0.897, 2.193], [0.0, 3.586, 2.193], [-1.553, 2.69, 2.781], [0.0, 0.0, 2.781], [1.553, 2.69, 2.781], [-1.557, 2.689, 4.681], [-0.0, -0.0, 4.681], [1.551, 2.685, 4.679], [1.55, 0.894, 5.283], [-1.557, 0.894, 5.267], [-0.001, 3.584, 5.266], [3.095, 3.583, 7.162], [0.002, 3.581, 7.162], [1.55, 0.894, 7.193], [-1.542, 2.683, 7.754], [4.64, 2.681, 7.754], [1.549, 2.693, 7.771], [-0.06, 0.025, 9.642], [-1.513, 2.701, 9.648], [1.551, 2.663, 9.686], [-3.109, 3.558, 10.195], [0.015, 3.595, 10.317], [-1.578, 0.911, 10.32], [-3.155, 2.076, 12.13], [-0.224, 2.354, 12.408], [2.972, 2.125, 13.203], [0.566, 0.82, 14.662], [0.552, 3.486, 14.748], [-1.743, 2.142, 14.812], [-3.415, 2.169, 16.848], [2.928, 2.165, 16.883], [-0.036, 2.157, 16.925], [0.646, 0.814, 19.049], [0.621, 3.515, 19.052], [-1.717, 2.187, 18.946]]}}, {"contact_face": "(01-12)", "contact_strains_percent": [1.2, -0.6], "area_angstrom2": 50.1, "formula": "Al54La13N54Rh34", "electron_barrier_eV": 3.56, "hole_barrier_eV": 2.04, "interface_energy_J_per_m2": 1.86, "rough_electron_barrier_at_the_opposite_face_eV": 2.41, "k_mesh": [6, 4, 1], "largest_force_eV_per_angstrom": 0.048, "relaxation_settled": true, "thickest_mixed_layer_angstrom": 0.0, "contact_atoms": 47, "contact_atoms_over_3.6_angstrom_from_the_semiconductors": 38, "structure_from_the_learned_potential": {"lattice_angstrom": [[4.659, 2.69, 0.0], [-4.659, 8.069, 0.0], [0.208, -1.291, 40.634]], "species": ["Rh", "Rh", "Rh", "La", "Rh", "Rh", "La", "Rh", "La", "Rh", "Rh", "Rh", "Rh", "Al", "Al", "Al", "Al", "Al", "Al", "N", "N", "N", "N", "N", "N", "Al", "Al", "Al", "Al", "Al", "Al", "N", "N", "N", "N", "N", "N", "Al", "Al", "Al", "Al", "Al", "Al", "N", "N", "N", "N", "N", "N", "Al", "Al", "Al", "Al", "Al", "Al", "N", "N", "N", "N", "N", "N", "Al", "Al", "Al", "Al", "Al", "Al", "N", "N", "N", "N", "N", "N", "Al", "Al", "Al", "Al", "Al", "Al", "N", "N", "N", "N", "N", "N", "Al", "Al", "Al", "Al", "Al", "Al", "N", "N", "N", "N", "N", "N", "Al", "Al", "Al", "Al", "Al", "Al", "N", "N", "N", "N", "N", "N", "Al", "Al", "Al", "Al", "Al", "Al", "N", "N", "N", "N", "N", "N", "La", "La", "Rh", "Rh", "La", "Rh", "La", "Rh", "Rh", "Rh", "Rh", "Rh", "Rh", "La", "Rh", "La", "Rh", "Rh", "La", "Rh", "Rh", "Rh", "Rh", "Rh", "Rh", "La", "Rh", "La", "Rh", "Rh", "La", "Rh", "Rh", "Rh"], "cartesian_positions_angstrom": [[-2.258, 4.003, -15.471], [-2.277, 6.603, -15.465], [0.043, 5.389, -15.439], [2.74, 3.303, -15.413], [1.108, 0.704, -14.757], [-0.104, 3.024, -14.22], [-0.26, 8.423, -14.068], [-1.517, 5.38, -13.156], [1.695, 5.538, -12.93], [2.006, 2.139, -12.709], [4.167, 3.465, -12.711], [-2.796, 7.449, -12.533], [-0.135, 3.504, -11.793], [-3.041, 5.498, -10.466], [-4.591, 8.067, -10.364], [-1.626, 8.065, -10.343], [1.632, 2.638, -10.218], [-0.068, 5.388, -10.16], [-1.521, 2.654, -9.973], [1.537, 6.309, -9.8], [-0.016, 8.936, -9.795], [-1.562, 6.303, -9.627], [3.148, 3.543, -9.616], [-3.102, 8.96, -9.599], [0.059, 3.586, -9.572], [-0.008, 8.959, -7.826], [1.531, 6.314, -7.777], [-1.571, 6.297, -7.737], [-3.104, 8.951, -7.721], [3.123, 3.543, -7.707], [0.03, 3.592, -7.672], [3.09, 5.383, -7.231], [1.538, 8.078, -7.196], [0.002, 5.397, -7.189], [-1.537, 8.078, -7.169], [0.011, 10.73, -7.164], [1.559, 2.678, -7.14], [1.546, 8.074, -5.274], [-1.543, 8.074, -5.265], [3.096, 5.381, -5.272], [-0.001, 5.39, -5.263], [0.008, -0.014, -5.259], [1.558, 2.682, -5.241], [0.002, 8.962, -4.676], [1.556, 0.891, -4.683], [1.552, 6.278, -4.696], [-1.556, 6.276, -4.695], [3.111, 3.591, -4.695], [-0.006, 3.588, -4.704], [0.0, 8.966, -2.781], [1.553, 0.897, -2.781], [1.553, 6.276, -2.781], [-1.553, 6.276, -2.781], [3.106, 3.586, -2.781], [0.0, 3.586, -2.781], [1.553, 8.069, -2.193], [-1.553, 8.069, -2.193], [3.106, 5.38, -2.193], [0.0, 5.38, -2.193], [0.0, 0.0, -2.193], [1.553, 2.69, -2.193], [1.553, 8.069, -0.294], [-1.553, 8.069, -0.294], [3.106, 5.38, -0.294], [0.0, 5.38, -0.294], [0.0, 0.0, -0.294], [1.553, 2.69, -0.294], [0.0, 8.966, 0.294], [1.553, 0.897, 0.294], [1.553, 6.276, 0.294], [-1.553, 6.276, 0.294], [3.106, 3.586, 0.294], [0.0, 3.586, 0.294], [0.0, 8.966, 2.193], [1.553, 0.897, 2.193], [1.553, 6.276, 2.193], [-1.553, 6.276, 2.193], [3.106, 3.586, 2.193], [0.0, 3.586, 2.193], [1.553, 8.069, 2.781], [-1.553, 8.069, 2.781], [3.106, 5.38, 2.781], [0.0, 5.38, 2.781], [0.0, 0.0, 2.781], [1.553, 2.69, 2.781], [1.555, 8.065, 4.682], [-1.553, 8.068, 4.682], [3.109, 5.377, 4.681], [0.003, 5.376, 4.682], [-0.002, 0.004, 4.682], [1.553, 2.695, 4.681], [0.002, 8.968, 5.261], [1.552, 0.904, 5.264], [1.558, 6.268, 5.274], [-1.549, 6.269, 5.267], [3.102, 3.589, 5.285], [-0.003, 3.584, 5.283], [1.552, 0.916, 7.156], [-0.004, 8.971, 7.154], [-1.548, 6.258, 7.165], [1.567, 6.259, 7.175], [-0.007, 3.587, 7.187], [3.102, 3.595, 7.192], [-1.562, 8.061, 7.708], [1.541, 8.055, 7.729], [0.01, 0.011, 7.74], [0.016, 5.378, 7.774], [1.543, 2.703, 7.789], [-1.542, 2.687, 7.821], [-1.564, 8.002, 9.578], [1.492, 8.076, 9.609], [-4.598, 8.1, 9.624], [0.044, 5.404, 9.68], [1.504, 2.74, 9.692], [3.123, 5.333, 9.758], [-0.044, 8.976, 10.192], [-1.582, 6.24, 10.197], [-3.063, 8.985, 10.279], [1.586, 6.289, 10.341], [3.133, 3.523, 10.327], [-0.027, 3.636, 10.402], [-1.485, 9.729, 11.973], [-1.68, 4.792, 12.138], [1.333, 4.928, 12.704], [0.049, 7.09, 13.745], [-0.122, 1.955, 13.787], [-1.172, 9.181, 14.534], [-2.898, 6.785, 14.917], [2.132, 3.431, 14.771], [2.181, 6.088, 14.913], [-0.162, 4.76, 14.935], [4.102, 2.758, 16.463], [1.762, 1.396, 16.47], [-0.518, 2.688, 16.572], [-0.082, 7.299, 16.761], [-1.779, 4.872, 17.132], [1.598, 4.401, 17.875], [-3.094, 7.132, 17.879], [0.27, 1.309, 18.662], [-1.378, 9.538, 19.105], [-1.016, 3.53, 19.304], [1.346, 7.537, 19.352], [-0.996, 6.179, 19.353], [1.023, 2.716, 20.788], [3.344, 4.045, 20.792], [1.056, 5.351, 20.799], [-3.238, 7.38, 21.038], [-0.223, 7.544, 21.516], [-1.535, 4.472, 22.241], [-1.541, 9.807, 22.205], [1.802, 4.057, 22.993], [0.152, 1.513, 23.344], [0.559, 6.255, 23.697], [-1.768, 7.516, 23.716], [0.558, 8.885, 23.702]]}, "structure_relaxed_in_r2scan": {"lattice_angstrom": [[4.659, 2.69, 0.0], [-4.659, 8.069, 0.0], [0.269, -1.316, 40.689]], "species": ["Rh", "Rh", "Rh", "La", "Rh", "Rh", "La", "Rh", "La", "Rh", "Rh", "Rh", "Rh", "Al", "Al", "Al", "Al", "Al", "Al", "N", "N", "N", "N", "N", "N", "Al", "Al", "Al", "Al", "Al", "Al", "N", "N", "N", "N", "N", "N", "Al", "Al", "Al", "Al", "Al", "Al", "N", "N", "N", "N", "N", "N", "Al", "Al", "Al", "Al", "Al", "Al", "N", "N", "N", "N", "N", "N", "Al", "Al", "Al", "Al", "Al", "Al", "N", "N", "N", "N", "N", "N", "Al", "Al", "Al", "Al", "Al", "Al", "N", "N", "N", "N", "N", "N", "Al", "Al", "Al", "Al", "Al", "Al", "N", "N", "N", "N", "N", "N", "Al", "Al", "Al", "Al", "Al", "Al", "N", "N", "N", "N", "N", "N", "Al", "Al", "Al", "Al", "Al", "Al", "N", "N", "N", "N", "N", "N", "La", "La", "Rh", "Rh", "La", "Rh", "La", "Rh", "Rh", "Rh", "Rh", "Rh", "Rh", "La", "Rh", "La", "Rh", "Rh", "La", "Rh", "Rh", "Rh", "Rh", "Rh", "Rh", "La", "Rh", "La", "Rh", "Rh", "La", "Rh", "Rh", "Rh"], "cartesian_positions_angstrom": [[-2.273, 4.047, -15.513], [-2.25, 6.659, -15.536], [0.046, 5.389, -15.462], [2.746, 3.311, -15.444], [1.097, 0.709, -14.819], [-0.075, 3.002, -14.244], [-0.24, 8.438, -14.096], [-1.536, 5.388, -13.262], [1.722, 5.536, -12.985], [1.968, 2.087, -12.742], [4.193, 3.482, -12.726], [-2.768, 7.451, -12.553], [-0.116, 3.558, -11.815], [-3.044, 5.521, -10.463], [-4.607, 8.064, -10.387], [-1.637, 8.05, -10.35], [1.629, 2.629, -10.248], [-0.063, 5.389, -10.172], [-1.513, 2.651, -10.044], [1.547, 6.315, -9.804], [-0.026, 8.938, -9.777], [-1.553, 6.294, -9.604], [3.135, 3.55, -9.617], [-3.116, 8.954, -9.599], [0.059, 3.581, -9.588], [-0.012, 8.958, -7.837], [1.539, 6.312, -7.802], [-1.566, 6.293, -7.736], [-3.108, 8.951, -7.733], [3.119, 3.552, -7.725], [0.03, 3.589, -7.702], [3.094, 5.388, -7.215], [1.538, 8.075, -7.189], [0.011, 5.393, -7.183], [-1.542, 8.077, -7.159], [0.006, 10.732, -7.16], [1.559, 2.68, -7.137], [1.544, 8.072, -5.279], [-1.545, 8.074, -5.267], [3.097, 5.383, -5.279], [0.003, 5.388, -5.27], [0.004, -0.014, -5.264], [1.556, 2.684, -5.248], [0.002, 8.962, -4.672], [1.554, 0.892, -4.678], [1.554, 6.279, -4.688], [-1.555, 6.274, -4.692], [3.11, 3.592, -4.689], [-0.006, 3.589, -4.695], [0.0, 8.966, -2.781], [1.553, 0.897, -2.781], [1.553, 6.276, -2.781], [-1.553, 6.276, -2.781], [3.106, 3.586, -2.781], [0.0, 3.586, -2.781], [1.553, 8.069, -2.193], [-1.553, 8.069, -2.193], [3.106, 5.38, -2.193], [0.0, 5.38, -2.193], [0.0, 0.0, -2.193], [1.553, 2.69, -2.193], [1.553, 8.069, -0.294], [-1.553, 8.069, -0.294], [3.106, 5.38, -0.294], [0.0, 5.38, -0.294], [0.0, 0.0, -0.294], [1.553, 2.69, -0.294], [0.0, 8.966, 0.294], [1.553, 0.897, 0.294], [1.553, 6.276, 0.294], [-1.553, 6.276, 0.294], [3.106, 3.586, 0.294], [0.0, 3.586, 0.294], [0.0, 8.966, 2.193], [1.553, 0.897, 2.193], [1.553, 6.276, 2.193], [-1.553, 6.276, 2.193], [3.106, 3.586, 2.193], [0.0, 3.586, 2.193], [1.553, 8.069, 2.781], [-1.553, 8.069, 2.781], [3.106, 5.38, 2.781], [0.0, 5.38, 2.781], [0.0, 0.0, 2.781], [1.553, 2.69, 2.781], [1.55, 8.065, 4.684], [-1.555, 8.066, 4.686], [3.103, 5.376, 4.683], [-0.003, 5.375, 4.686], [-0.005, 0.0, 4.687], [1.549, 2.693, 4.684], [-0.002, 8.964, 5.262], [1.551, 0.901, 5.256], [1.552, 6.269, 5.268], [-1.556, 6.268, 5.268], [3.099, 3.588, 5.275], [-0.008, 3.583, 5.274], [1.55, 0.908, 7.154], [-0.007, 8.962, 7.166], [-1.56, 6.257, 7.174], [1.558, 6.263, 7.172], [-0.016, 3.584, 7.182], [3.097, 3.592, 7.187], [-1.568, 8.058, 7.713], [1.536, 8.05, 7.746], [0.006, 0.007, 7.723], [0.008, 5.378, 7.758], [1.536, 2.697, 7.76], [-1.558, 2.686, 7.797], [-1.568, 8.003, 9.597], [1.487, 8.072, 9.65], [-4.603, 8.102, 9.612], [0.047, 5.403, 9.66], [1.494, 2.736, 9.667], [3.112, 5.337, 9.739], [-0.052, 8.988, 10.19], [-1.576, 6.237, 10.2], [-3.072, 8.988, 10.263], [1.579, 6.272, 10.358], [3.122, 3.53, 10.268], [-0.034, 3.628, 10.33], [-1.498, 9.788, 11.964], [-1.54, 4.801, 12.151], [1.386, 5.087, 12.67], [0.089, 7.176, 13.8], [-0.058, 1.972, 13.886], [-1.171, 9.258, 14.514], [-2.827, 6.769, 14.955], [2.18, 3.502, 14.793], [2.214, 6.177, 14.976], [-0.119, 4.827, 14.977], [4.136, 2.781, 16.493], [1.792, 1.432, 16.484], [-0.496, 2.735, 16.581], [-0.075, 7.386, 16.783], [-1.74, 4.906, 17.178], [1.624, 4.44, 17.847], [-3.057, 7.161, 17.905], [0.298, 1.358, 18.676], [-1.333, 9.557, 19.126], [-0.955, 3.53, 19.329], [1.404, 7.527, 19.386], [-0.955, 6.176, 19.389], [1.057, 2.751, 20.814], [3.358, 4.087, 20.809], [1.054, 5.385, 20.854], [-3.21, 7.421, 21.038], [-0.184, 7.563, 21.534], [-1.506, 4.44, 22.276], [-1.483, 9.823, 22.214], [1.866, 4.045, 23.012], [0.232, 1.476, 23.372], [0.573, 6.188, 23.683], [-1.714, 7.514, 23.715], [0.616, 8.828, 23.716]]}}], "notes_on_the_results": {"notes": ["the search could add or remove atoms at the chemical potentials given, as if from a reservoir, and the interface energy includes what that gained; had the two crystals been their only source, with pure elements left over, the same cells would give 1.97 J/m², or less if those elements reacted in turn"]}, "run_times": ["structure search with the learned potential PET-MAD, 2 runs (72 to 155 atoms): 569 to 1,105 s each on 16 vCPUs (AMD EPYC, Intel Xeon).", "r²SCAN relaxation in our DFT code, 2 runs (72 to 155 atoms): 139 to 431 s each on 16 vCPUs (Intel Xeon).", "r²SCAN single point in our DFT code (72 atoms): 170 s on 16 vCPUs (Intel Xeon).", "r²SCAN single point in our DFT code (155 atoms): 235 s on 16 vCPUs (Intel Xeon)."]}